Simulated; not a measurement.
{"formula": "Sb2S3", "space_group": "P2_1/m", "property": "surface energy and band edges", "of": {"face": "(0 1 1)", "termination": "S, with S at 0.12 Å and S at 0.44 Å beneath it as cut"}, "method": {"name": "r²SCAN+rVV10 on a slab, with HSE06 for the band edges that are marked so", "program": "dft", "known_error": "In our tests on ten faces, ionisation energies were on average 0.4 eV off in HSE06 and 0.8 in r²SCAN, and up to 1.1 and 1.7 too low (MgO), and seven faces' affinities 0.3 and 0.4 eV off on average, and up to 0.9 and 1.2; the surface energy is untested."}, "notes": ["Layers, chains or molecules can stay where the learned potential left them, with forces under the limit, so the outer atoms' moves are unsure.", "The cut breaks 11.0 Sb–S (2.70 to 2.79 Å) bonds per nm², for the two new faces together.", "The slab is bare and stoichiometric. A learned potential (PET-OMat) chose its cut and starting positions, from which r²SCAN+rVV10 relaxed it, with its middle held. A reconstruction may have been missed.", "The values leave out spin–orbit coupling.", "The remaining notes are on the crystal's structure and ground state.", "Without spin–orbit coupling, a narrow gap in r²SCAN+rVV10 of a compound of Sb, Te, Hg or Tl can be too wide as well as too narrow."], "caution": "Some of these results are doubtful; see the notes after them.", "values": {"surface_energy_J_per_m2": 0.29, "ionisation_energy_eV": 5.7, "electron_affinity_eV": 4.63, "ionisation_energy_hse06_eV": 5.91, "electron_affinity_hse06_eV": 4.45, "gap_at_face_eV": 1.07, "tensile_surface_stress_averaged_over_directions_N_per_m": -0.3, "outer_atoms_move_out_from_slab_middle_A": {"S": 0.08}}, "structure": {"cell": {"a": 7.884, "b": 3.828, "c": 8.368, "beta": 93.94}, "sites": [["Sb", "2e", 0.0416, 0.25, 0.199], ["Sb", "2e", 0.597, 0.25, 0.3232], ["S", "2e", 0.1519, 0.25, 0.6528], ["S", "2e", 0.6405, 0.25, 0.6173], ["S", "2e", 0.8145, 0.25, 0.975]], "relaxed_in": "r²SCAN+rVV10", "starting_structure": "a calculated one from the Alexandria database", "slab": {"atoms": 60, "thickness_A": 20.9, "surface_cell": {"a": 7.88, "b": 9.2, "gamma": 93.6}}}, "ground_state": {"method": "r²SCAN+rVV10", "program": "dft", "energy_above_hull_meV_per_atom": 56, "magnetic_order": "none"}, "notes_on_the_results": {"notes": ["The surface stress isn't converged with thickness: a thinner slab gives -0.1 N/m.", "Another cut of this face gives 0.28 J/m².", "The remaining notes are on the crystal's structure and ground state.", "The crystal lies 56 meV per atom above another structure of this formula, one from the Materials Project in space group Pnma, whose strongest bonds, judged by their lengths, form chains."]}, "run_times": {"this_property": ["The learned potential PET-OMat, first guess at the structure, which DFT may not use (10 atoms): 9 s on 4 vCPUs (Intel Xeon).", "The learned potential PET-OMat, screening and relaxations of candidate slabs, 3 runs (at most 128 atoms): from 57 s (1 face) to 4.0 min (13 faces) on 16 vCPUs (AMD EPYC), summing to 6.1 min.", "r²SCAN+rVV10 relaxation in a fixed cell, 8 runs (cell with vacuum): from 26 s (30 atoms, 10 k-points, 7 steps) to 64 s (70 atoms, 4 k-points, 9 steps) on 16 vCPUs (AMD EPYC), summing to 5.3 min.", "r²SCAN+rVV10 single point, 12 runs (cell with vacuum): from 11 s (30 atoms, 12 k-points) to 39 s (70 atoms, 6 k-points) on 16 vCPUs, summing to 4.3 min.", "r²SCAN+rVV10 single point, 3 runs (10 atoms): from 7 s (60 k-points) to 10 s (63 k-points) on 4 vCPUs (AMD EPYC), summing to 27 s.", "r²SCAN+rVV10 single point with band energies, 4 runs (cell with vacuum): from 31 s (40 atoms, 12 k-points, bands at 21 k-points) to 68 s (70 atoms, 6 k-points, bands at 14 k-points) on 16 vCPUs (AMD EPYC), summing to 3.4 min.", "r²SCAN+rVV10 single point with band energies, 2 runs (10 atoms, bands at 1 k-point): 7 s (36 k-points) and 9 s (72 k-points) on 4 vCPUs (AMD EPYC).", "HSE06 single point with band energies (10 atoms, 72 k-points, bands at 7 k-points): 25 s on 16 vCPUs (AMD EPYC).", "HSE06 single point, 4 runs (cell with vacuum): from 5.9 min (30 atoms, 8 k-points) to 89 min (50 atoms, 4 k-points) on 16 vCPUs (AMD EPYC), summing to 2.3 h.", "Together these used 41 vCPU-hours.", "These runs were for 4 cuts of its faces together."]}}